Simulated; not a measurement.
{"formula": "Mg2MnTe3", "space_group": "Cc", "property": "electric field gradients and quadrupole couplings", "method": {"name": "r²SCAN+rVV10", "program": "dft", "known_error": "In our tests on 74 crystals, none a known magnet or with a U, 83 quadrupole couplings lay typically 10% from the measured ones, but small ones can be far off, and in four salts with nearly degenerate d orbitals Fe's Mössbauer splittings were mostly 1.6 to 3 times too large."}, "notes": ["The gradients are for atoms at rest. Vzz is the tensor's principal value of largest size. A coupling is the size of eQVzz/h, for the isotope's tabulated quadrupole moment Q (Stone, IAEA, INDC(NDS)-0833, 2021). A site's number counts its element's sites in the structure's order.", "Spin–orbit coupling is left out, which can move the gradients at and beside Te. In our tests it moved some heavy elements' by next to nothing, and Bi's in Bi₂Se₃ by over half.", "The gradients are those of the magnetic state, whose order, uneven filling of the orbitals or slight distortion can give a site a gradient or an asymmetry that the structure's symmetry forbids. Where it makes a site's atoms differ, the largest is given. An NQR line leaves out the hyperfine field of that order, which would split it.", "The remaining notes are on the crystal's structure and ground state.", "Without a U, the gap in r²SCAN+rVV10 of a compound with moments on an open d shell can be several times too narrow.", "With spin–orbit coupling a gap in r²SCAN+rVV10 is usually too narrow, so it needn't be nearer the real one than the gap without.", "r²SCAN+rVV10 can choose the wrong magnetic order, or give one to a crystal that really has none."], "caution": "The crystal's structure or ground state is in some doubt; see the notes after the results.", "values": {"sites": {"Mg1": {"Vzz_1e21_V_per_m2": 0.082, "asymmetry": 0.52, "isotope": "25Mg", "quadrupole_coupling_size_MHz": 0.392, "highest_NQR_line_MHz": 0.112}, "Mg2": {"Vzz_1e21_V_per_m2": 0.04, "asymmetry": 0.5, "isotope": "25Mg", "quadrupole_coupling_size_MHz": 0.192, "highest_NQR_line_MHz": 0.055}, "Mn": {"Vzz_1e21_V_per_m2": -0.098, "asymmetry": 0.57, "isotope": "55Mn", "quadrupole_coupling_size_MHz": 0.781, "highest_NQR_line_MHz": 0.222}, "Te1": {"Vzz_1e21_V_per_m2": 1.65, "asymmetry": 0.78}, "Te2": {"Vzz_1e21_V_per_m2": 1.91, "asymmetry": 0.39}, "Te3": {"Vzz_1e21_V_per_m2": 1.7, "asymmetry": 0.57}}}, "structure": {"cell": {"a": 7.832, "b": 13.558, "c": 7.817, "beta": 109.44}, "sites": [["Mg", "4a", 0, 0.0835, 0], ["Mg", "4a", -0.0004, 0.2514, 0.4998], ["Mn", "4a", 0.4997, 0.0822, 0.5], ["Te", "4a", 0.1217, 0.4197, 0.3702], ["Te", "4a", 0.1229, 0.2532, 0.8773], ["Te", "4a", 0.13, 0.0839, 0.3776]], "relaxed_in": "r²SCAN+rVV10", "starting_structure": "a calculated one from the Alexandria database"}, "ground_state": {"method": "r²SCAN+rVV10", "program": "dft", "energy_above_hull_meV_per_atom": 16, "magnetic_order": "antiferromagnetic"}, "notes_on_the_results": {"notes": ["By Löwdin's projections, Mn's d orbitals hold 5.35 electrons, and dxy + dx²−y² − (dxz + dyz)/2 − dz² is 0.00, with z along the axis of Vzz. These counts move charge from anions to cations, so they compare only between sites with like neighbours, and to about 0.03 electron. A positive imbalance makes Vzz more positive, but uneven p orbitals, which aren't counted, often outweigh it.", "The remaining notes are on the crystal's structure and ground state.", "The ground state's band edges weren't searched for again with spin–orbit coupling, so its gap with that may be too wide."]}, "run_times": {"this_property": ["r²SCAN+rVV10 single point with electric field gradients (24 atoms, 60 k-points, spin-polarised): 1.7 min on 16 vCPUs (AMD EPYC).", "r²SCAN+rVV10 single point (24 atoms, 60 k-points, spin-polarised): 2.5 min on 16 vCPUs (AMD EPYC).", "Together these used 67 vCPU-minutes."]}}